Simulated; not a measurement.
{"material": "amorphous SiO₂/largely crystalline HfO₂ with an oxide layer of 50% Na and 50% Zr", "family": "dipole layers between amorphous silica and largely crystalline hafnia", "design": {"dopant": "Zr", "codopant": "Na", "share": 50}, "added_cations_1e14_per_cm2": {"Na": 3.63, "Zr": 3.63}, "method": "Learned potentials made this structure. NEP89 quenched the two films, and PET-MAD relaxed them, and then, with every mass set to 25 u, melted the middle of the stack at 5000 K, held it at 3200 K for 4.5 ps, cooled it to 1400 K in 9 ps and then to 100 K, and relaxed it. r²SCAN at 500 eV (PAW, Γ point, dipole correction) then relaxed it for up to 12 steps, towards 0.12 eV/Å. Atoms tagged 0 stayed where the potentials put them, and those tagged 2 moved as one body. The undoped stacks' and crystalline oxides' values were calculated beforehand in the DFT code, with the same PAW files. A threshold shift is the vacuum step of a blank, which is the same stack with a layer of HfO₂, less this stack's.", "check_against_measurements": "This method missed its check: for six elements, differences between mean shifts were 0.32 V off, where 0.25 was allowed and predicting no change gives 0.44. That supports a large change's direction, and not its size. The other quantities are unchecked. No measured shift was compared for Na. No measured shift was compared for Zr.", "limits": "There is no silicon channel, gate metal or fixed charge, and the layer was put at the interface by hand. The potentials have no explicit long-range electrostatics. PET-MAD's energies favour large dipoles more than r²SCAN's do, so it probably exaggerates differences between layers. The slab's free faces can set its gap. The melt's height is fixed by an assumed volume for each oxide, which the added thickness mostly repeats.", "note": "This is one small glass. Its step scatters from glass to glass by 0.6 to 1.2 V, depending on the layer, so only the mean of many is a prediction. A state's shares are as the DFT code divides it among the atoms, and another division would give other shares.", "zero_of_the_shifts": "The blank only adds HfO₂ to HfO₂, which should shift nothing, yet its vacuum step lies 0.26 ± 0.05 V from that of the stack with no layer, for an unknown cause. So the zero of these shifts is unsure by about that much, and those from the blank were mostly more negative than the measured ones.", "threshold_shift_of_all_cells_V": {"mean": -0.966, "standard_error": 0.083, "cells": 127, "mean_from_the_stack_with_no_layer": -0.701}, "r2SCAN": {"vacuum_step_hafnia_less_silica_eV": -1.402, "slab_gap_eV": 3.475, "highest_filled_state_shares": {"Si": 0.05, "O": 0.94, "Hf": 0.0, "Na": 0.01, "Zr": 0.0}, "lowest_empty_state_shares": {"Si": 0.0, "O": 0.41, "Hf": 0.57, "Na": 0.0, "Zr": 0.01}, "threshold_shift_V": -0.62, "largest_force_left_eV_per_angstrom": 0.091, "dopants": {"Na": {"effective_coordination_number": 4.54, "oxygen_bond_angstrom": 2.473, "share_of_its_oxygens_on_Si": 0.75, "share_of_its_oxygens_on_Hf": 0.25}, "Zr": {"effective_coordination_number": 5.25, "oxygen_bond_angstrom": 2.084, "share_of_its_oxygens_on_Si": 0.28, "share_of_its_oxygens_on_Hf": 0.61}}, "Si_O_Si_bridges": 43, "oxygens_on_one_Si": 10, "O_O_bonds": 0}, "structure_from_the_learned_potentials": {"cell_angstrom": [10.5, 10.5, 29.0], "elements": "Si O Si O Si O Si Si O O O Si O Si O O O Si O O O O Si O Si O O O O Si O O O O O O Si Si Si Si Si O O O O O Si O O O O O O O O O Si O O O Si Si O O O Si O Si O O Si Si O O Hf Hf O O Hf O Hf O O O O Hf Hf O Hf O Hf O O Hf O O O O O Hf O Hf O O O O Hf O O O O Hf O O Hf O O Hf Hf O O Hf O Hf Hf O Hf O O O Hf O O O Hf O O O O O O Hf Hf O O Na O O Zr O O O Zr O O Zr O Zr O Na Na Na", "tags": "010100001111110111111101100110010010111010000111100000100001010011010010121221122121122112221112211121211111221211112211122212121221221222121222111111111111111111", "positions_angstrom": [[3.743, 9.258, 7.442], [5.011, 6.12, 12.078], [0.996, 9.025, 6.6], [6.438, 10.261, 11.823], [5.669, 6.847, 7.608], [3.729, 0.395, 7.655], [1.188, 6.043, 6.281], [9.689, 3.949, 6.049], [10.344, 2.691, 13.873], [2.626, 7.863, 12.831], [7.787, 2.113, 16.039], [8.679, 0.479, 9.277], [1.406, 7.595, 10.391], [1.563, 4.411, 10.96], [6.398, 7.084, 9.033], [8.652, 9.416, 12.887], [3.183, 6.086, 14.903], [8.86, 7.833, 12.49], [0.2, 4.562, 10.09], [8.712, 0.936, 10.932], [6.77, 4.444, 13.122], [1.271, 3.123, 11.856], [3.985, 4.706, 6.402], [8.288, 6.741, 13.538], [1.327, 2.406, 13.303], [5.349, 4.508, 5.476], [6.988, 3.467, 7.31], [7.147, 5.181, 10.658], [3.896, 10.07, 11.814], [10.188, 5.199, 8.715], [9.614, 4.097, 7.677], [1.809, 0.886, 12.843], [8.946, 6.193, 9.0], [3.477, 3.138, 6.641], [1.685, 5.621, 11.999], [4.702, 2.614, 8.722], [5.958, 4.87, 11.738], [7.937, 0.29, 12.255], [4.031, 3.041, 10.14], [4.295, 1.884, 7.338], [7.317, 5.632, 14.256], [2.595, 9.152, 6.292], [4.532, 5.652, 7.652], [8.241, 4.316, 5.344], [0.747, 9.041, 8.211], [2.867, 4.188, 10.019], [1.445, 7.234, 11.983], [8.484, 9.444, 9.178], [10.451, 7.596, 12.49], [8.18, 1.117, 6.306], [0.695, 7.567, 5.934], [9.844, 1.242, 8.315], [0.072, 10.287, 6.112], [0.232, 5.026, 5.463], [1.681, 10.196, 10.421], [2.716, 5.594, 5.877], [6.854, 4.629, 6.159], [5.634, 1.477, 6.525], [7.288, 1.22, 8.717], [5.168, 3.579, 11.161], [9.772, 1.103, 6.664], [5.138, 10.299, 12.841], [5.046, 8.304, 7.105], [3.22, 8.6, 8.835], [8.06, 7.572, 11.1], [7.678, 6.539, 9.92], [6.85, 6.189, 6.668], [1.727, 8.87, 9.48], [0.929, 5.877, 7.892], [10.278, 2.436, 5.865], [2.626, 0.486, 11.466], [7.044, 1.832, 7.22], [5.192, 1.285, 16.221], [3.075, 3.017, 21.643], [5.448, 0.962, 18.147], [1.826, 6.509, 23.23], [5.929, 4.764, 23.654], [6.952, 8.168, 19.845], [2.826, 10.014, 19.5], [0.68, 4.76, 23.656], [1.827, 3.011, 23.23], [4.205, 1.124, 19.969], [8.324, 3.011, 21.644], [5.078, 4.017, 15.865], [9.668, 3.081, 18.017], [9.738, 8.259, 22.125], [7.076, 3.012, 23.23], [1.708, 8.248, 19.903], [3.21, 3.113, 19.47], [0.682, 8.26, 23.65], [4.489, 8.263, 22.125], [5.603, 10.013, 21.84], [4.293, 4.908, 19.97], [4.365, 7.139, 13.689], [3.074, 4.186, 17.649], [0.681, 1.262, 23.653], [8.323, 6.514, 21.643], [9.554, 1.18, 19.935], [4.142, 9.844, 17.999], [5.494, 8.184, 18.417], [3.122, 4.765, 23.602], [7.999, 6.38, 19.446], [0.352, 6.508, 21.84], [4.157, 6.639, 17.942], [1.4, 9.855, 17.988], [5.011, 2.922, 18.46], [8.069, 9.933, 19.494], [4.216, 8.253, 20.008], [0.354, 3.012, 21.839], [3.073, 10.011, 21.642], [6.638, 6.568, 17.883], [9.739, 4.76, 22.127], [0.681, 4.392, 16.297], [7.048, 4.489, 19.099], [0.162, 1.013, 18.1], [9.399, 9.835, 17.965], [8.373, 1.265, 23.601], [1.825, 10.01, 23.227], [0.26, 8.221, 18.495], [1.867, 1.591, 19.065], [6.689, 9.794, 17.936], [9.739, 1.262, 22.126], [5.931, 1.262, 23.655], [7.075, 6.512, 23.229], [8.288, 2.978, 19.554], [3.123, 8.262, 23.6], [2.853, 6.468, 19.514], [3.123, 1.263, 23.595], [9.46, 8.274, 20.024], [8.37, 4.763, 23.598], [4.489, 4.763, 22.126], [9.445, 4.779, 19.993], [8.374, 8.262, 23.602], [8.323, 10.013, 21.644], [0.302, 4.947, 18.265], [5.602, 3.012, 21.841], [3.074, 6.512, 21.643], [5.932, 8.264, 23.652], [3.281, 1.758, 10.73], [0.35, 10.011, 21.84], [9.459, 6.529, 18.069], [4.491, 1.262, 22.124], [7.077, 10.012, 23.231], [5.602, 6.514, 21.838], [2.441, 2.898, 14.377], [6.294, 9.381, 9.696], [0.052, 1.377, 16.195], [5.034, 1.215, 13.606], [6.173, 2.391, 14.927], [8.178, 4.66, 15.212], [1.684, 4.674, 19.709], [7.787, 1.377, 13.421], [5.304, 4.859, 17.797], [6.017, 6.434, 14.725], [1.447, 6.631, 17.977], [9.555, 3.116, 15.717], [7.095, 1.335, 19.368], [2.783, 4.398, 15.701], [5.07, 9.036, 13.852], [8.756, 0.035, 15.271], [3.292, 0.597, 15.115], [8.887, 3.108, 12.039]]}, "structure_after_r2SCAN": {"cell_angstrom": [10.5, 10.5, 29.0], "elements": "Si O Si O Si O Si Si O O O Si O Si O O O Si O O O O Si O Si O O O O Si O O O O O O Si Si Si Si Si O O O O O Si O O O O O O O O O Si O O O Si Si O O O Si O Si O O Si Si O O Hf Hf O O Hf O Hf O O O O Hf Hf O Hf O Hf O O Hf O O O O O Hf O Hf O O O O Hf O O O O Hf O O Hf O O Hf Hf O O Hf O Hf Hf O Hf O O O Hf O O O Hf O O O O O O Hf Hf O O Na O O Zr O O O Zr O O Zr O Zr O Na Na Na", "tags": "010100001111110111111101100110010010111010000111100000100001010011010010121221122121122112221112211121211111221211112211122212121221221222121222111111111111111111", "positions_angstrom": [[3.743, 9.258, 7.442], [5.053, 5.991, 11.993], [0.996, 9.025, 6.6], [6.528, 10.067, 11.715], [5.669, 6.847, 7.608], [3.729, 0.395, 7.655], [1.188, 6.043, 6.281], [9.689, 3.949, 6.049], [10.378, 2.388, 13.708], [2.692, 7.708, 12.784], [7.768, 1.779, 16.053], [8.68, 0.437, 9.244], [1.441, 7.481, 10.355], [1.545, 4.292, 10.921], [6.398, 7.084, 9.033], [8.689, 9.268, 12.895], [3.258, 5.887, 14.79], [8.91, 7.679, 12.507], [0.185, 4.512, 10.068], [8.762, 0.813, 10.912], [6.901, 4.323, 12.953], [1.242, 2.94, 11.716], [3.985, 4.706, 6.402], [8.402, 6.575, 13.575], [1.37, 2.195, 13.149], [5.349, 4.508, 5.476], [6.988, 3.467, 7.31], [7.116, 5.075, 10.499], [3.969, 9.862, 11.606], [10.188, 5.199, 8.715], [9.614, 4.097, 7.677], [1.902, 0.685, 12.755], [8.946, 6.193, 9.0], [3.477, 3.138, 6.641], [1.669, 5.477, 11.986], [4.702, 2.614, 8.722], [6.004, 4.749, 11.645], [7.996, 0.119, 12.211], [4.029, 2.954, 10.146], [4.295, 1.884, 7.338], [7.412, 5.396, 14.176], [2.595, 9.152, 6.292], [4.532, 5.652, 7.652], [8.241, 4.316, 5.344], [0.747, 9.041, 8.211], [2.866, 4.092, 10.007], [1.491, 7.1, 11.95], [8.468, 9.411, 9.079], [10.503, 7.485, 12.46], [8.18, 1.117, 6.306], [0.695, 7.567, 5.934], [9.844, 1.242, 8.315], [0.072, 10.287, 6.112], [0.232, 5.026, 5.463], [1.648, 10.103, 10.395], [2.716, 5.594, 5.877], [6.854, 4.629, 6.159], [5.634, 1.477, 6.525], [7.288, 1.22, 8.717], [5.17, 3.45, 11.172], [9.772, 1.103, 6.664], [5.187, 10.093, 12.666], [5.046, 8.304, 7.105], [3.22, 8.6, 8.835], [8.063, 7.437, 11.141], [7.663, 6.488, 9.902], [6.85, 6.189, 6.668], [1.721, 8.784, 9.466], [0.929, 5.877, 7.892], [10.278, 2.436, 5.865], [2.7, 0.324, 11.37], [7.044, 1.832, 7.22], [5.257, 0.782, 15.918], [3.305, 2.442, 21.301], [5.662, 0.423, 17.806], [2.056, 5.934, 22.888], [6.16, 4.188, 23.312], [7.176, 7.64, 19.499], [3.055, 9.451, 19.146], [0.91, 4.184, 23.314], [2.057, 2.436, 22.888], [4.419, 0.551, 19.627], [8.554, 2.435, 21.302], [5.156, 3.646, 15.595], [9.889, 2.534, 17.757], [9.968, 7.684, 21.784], [7.306, 2.436, 22.888], [1.932, 7.692, 19.546], [3.404, 2.544, 19.147], [0.912, 7.684, 23.308], [4.719, 7.688, 21.783], [5.834, 9.438, 21.498], [4.528, 4.355, 19.628], [4.442, 6.953, 13.62], [3.198, 3.661, 17.4], [0.912, 0.686, 23.311], [8.554, 5.939, 21.301], [9.772, 0.597, 19.588], [4.376, 9.282, 17.665], [5.733, 7.638, 18.065], [3.353, 4.19, 23.26], [8.229, 5.833, 19.131], [0.582, 5.932, 21.498], [4.382, 6.094, 17.616], [1.622, 9.31, 17.634], [5.201, 2.373, 18.132], [8.297, 9.378, 19.152], [4.451, 7.691, 19.664], [0.584, 2.436, 21.497], [3.303, 9.435, 21.3], [6.874, 6.007, 17.585], [9.969, 4.184, 21.785], [0.772, 3.908, 16.043], [7.255, 3.941, 18.834], [0.363, 0.459, 17.76], [9.612, 9.272, 17.611], [8.604, 0.69, 23.259], [2.055, 9.434, 22.885], [0.493, 7.662, 18.139], [2.087, 1.044, 18.69], [6.931, 9.261, 17.551], [9.969, 0.687, 21.784], [6.161, 0.686, 23.313], [7.305, 5.937, 22.887], [8.462, 2.409, 19.229], [3.354, 7.686, 23.258], [3.08, 5.905, 19.185], [3.353, 0.688, 23.253], [9.694, 7.72, 19.677], [8.6, 4.187, 23.256], [4.719, 4.188, 21.784], [9.65, 4.213, 19.682], [8.604, 7.687, 23.26], [8.553, 9.438, 21.302], [0.518, 4.382, 18.028], [5.833, 2.437, 21.499], [3.304, 5.937, 21.301], [6.162, 7.689, 23.31], [3.323, 1.626, 10.674], [0.58, 9.435, 21.498], [9.688, 5.963, 17.769], [4.721, 0.686, 21.782], [7.307, 9.437, 22.889], [5.833, 5.938, 21.496], [2.525, 2.742, 14.132], [6.278, 9.388, 9.544], [0.063, 0.87, 15.886], [5.037, 1.034, 13.359], [6.215, 2.042, 14.757], [8.239, 4.321, 15.065], [1.903, 4.134, 19.474], [7.796, 1.208, 13.376], [5.52, 4.332, 17.552], [6.094, 6.196, 14.643], [1.678, 6.047, 17.651], [9.577, 2.674, 15.546], [7.295, 0.761, 19.072], [2.857, 4.154, 15.511], [5.12, 8.87, 13.722], [8.56, -0.48, 15.406], [3.282, 0.252, 14.848], [8.956, 2.969, 11.931]]}, "run_times": ["melt and quench of 2 cells with the learned potential PET-MAD, 64 runs (162 atoms): 2,088 to 6,656 s each on 4 vCPUs (AMD EPYC, Intel Xeon).", "r²SCAN relaxation, 127 runs (162 atoms): 109 to 982 s each on 16 vCPUs (AMD EPYC, Intel Xeon).", "HSE06 single point, 4 runs (162 atoms): 477 to 1,001 s each on 16 vCPUs (AMD EPYC, Intel Xeon)."]}